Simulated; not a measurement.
{"formula": "Sc(NH3)2Br3", "space_group": "P-1", "property": "Bader charges", "method": {"name": "r²SCAN+rVV10, with Bader's analysis of the density", "program": "our DFT code", "known_error": "In our tests on over 100 crystals, our DFT code's and VASP's mean charges of an element differed by 0.01 e in the median, and by about 0.3 e at most, in perchlorates, where our DFT code's match a calculation with all the electrons."}, "notes": ["Sites are numbered by element in the order of the structure's list, and are given only where an element's atoms differ by 0.05 e or more.", "A Bader charge is not an oxidation state: in a salt it's usually smaller, and in an alloy it also counts how the atoms share the space.", "Our own script averages the atoms' charges, and gives any maximum of the density on a bond between two like atoms of a non-metal or metalloid to those atoms.", "The remaining notes are on the crystal's structure and ground state.", "In a crystal of molecules, the gap in r²SCAN+rVV10 was typically 35 to 45% narrower than by G₀W₀ in our tests."], "structure": {"cell": {"a": 7.177, "b": 9.963, "c": 11.176, "alpha": 105.51, "beta": 90.87, "gamma": 109.56}, "sites": [["Sc", "2i", 0.1678, 0.2914, 0.195], ["Sc", "2i", 0.3164, 0.7251, 0.3045], ["N", "2i", 0.1856, 0.3089, 0.4031], ["N", "2i", 0.1912, 0.318, -0.001], ["N", "2i", 0.3714, 0.1578, 0.1665], ["N", "2i", 0.3786, 0.0999, 0.6474], ["H", "2i", 0.2077, 0.4152, 0.4558], ["H", "2i", 0.0646, 0.253, 0.94], ["H", "2i", 0.2139, 0.4252, 1], ["H", "2i", 0.0586, 0.2428, 0.4273], ["H", "2i", 0.2966, 0.0462, 0.1475], ["H", "2i", 0.2707, 0.139, 0.6833], ["H", "2i", 0.3009, 0.2832, 0.4333], ["H", "2i", 0.3065, 0.2928, 0.9583], ["H", "2i", 0.3339, 0.0545, 0.5537], ["H", "2i", 0.366, 0.0125, 0.6817], ["H", "2i", 0.4554, 0.1715, 0.0947], ["H", "2i", 0.4706, 0.1876, 0.2438], ["Br", "2i", 0.0176, 0.5134, 0.7582], ["Br", "2i", 0.1271, 0.9102, 0.3454], ["Br", "2i", 0.1503, 0.9327, 0.8658], ["Br", "2i", 0.3287, 0.7197, 0.5387], ["Br", "2i", 0.34, 0.731, 0.0733], ["Br", "2i", 0.4889, 0.4726, 0.741]], "relaxed_in": "r²SCAN+rVV10", "starting_structure": "a measured one from the Crystallography Open Database"}, "values": {"mean_charges_e": {"Sc": 1.99, "N": -1.24, "H": 0.43, "Br": -0.69}, "charges_of_unlike_sites_e": {"Sc1": 2.03, "Sc2": 1.96}, "mean_basin_volumes_Å3": {"Sc": 9.9, "N": 16.3, "H": 3.9, "Br": 38.1}}, "ground_state": {"method": "r²SCAN+rVV10", "program": "our DFT code", "energy_above_hull_meV_per_atom": 0, "magnetic_order": "none"}, "run_times": {"this_property": ["Our DFT code, r²SCAN+rVV10 single point with Bader charges (48 atoms, 64 k-points): 33 s on 16 vCPUs (AMD EPYC)."]}}